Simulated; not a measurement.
{"formula": "KPrS2", "space_group": "R-3m", "property": "refractive index and optical absorption", "method": {"name": "r²SCAN+rVV10 by independent particles, moved to HSE06's gap, without excitons, local fields, phonons or spin–orbit coupling", "program": "our DFT code"}, "notes": ["The 4f electrons of Pr are held in the core, so every transition from or to them is missing, and the real crystal can absorb light below these onsets.", "The onsets share the error of HSE06's gap. In our tests on six semiconductors with 4f electrons in the core, HSE06's gap was narrower than the measured one, mostly an edge of absorption, by 0.35 eV on average and by up to 0.6.", "Coordinates of k are in the reciprocal axes of the conventional cell.", "The remaining notes are on the crystal's structure and ground state.", "Pr is calculated as trivalent, with its 4f electrons held in the core, so their moment and levels are left out. Its PAW file is pslibrary's, regenerated with an added f projector that was set by agreement with VASP.", "The gap in r²SCAN+rVV10 is usually too narrow, but the 4f levels that are left out, above all Pr's and Tb's, can really lie inside a wide gap, and make the real one narrower still."], "caution": "The crystal's structure or ground state is in some doubt; see the notes after the results.", "values": {"refractive_index_at_long_wavelengths": 2.17, "electronic_permittivity": 4.7, "refractive_index_at_589_nm": 2.28, "refractive_index_at_589_nm_by_polarisation": {"across c": 2.33, "along c": 2.18}, "birefringence_at_long_wavelengths": 0.118, "birefringence_at_589_nm": 0.148, "abbe_number": 14, "onset_of_direct_absorption_at_1_per_μm_eV": 3.61, "onset_above_band_gap_eV": 0.49, "onset_of_direct_absorption_at_10_per_μm_eV": 3.71, "direct_absorption_at_589_nm_per_μm": 0, "efficiency_of_an_ideal_solar_cell_0.5_μm_thick_by_direct_absorption_percent": 0.7}, "structure": {"cell": {"a": 4.206, "c": 21.872}, "sites": [["K", "3a", 0, 0, 0], ["Pr", "3b", 0, 0, 0.5], ["S", "6c", 0, 0, 0.2375]], "relaxed_in": "r²SCAN+rVV10", "starting_structure": "a measured one from the Crystallography Open Database"}, "ground_state": {"method": "r²SCAN+rVV10", "program": "our DFT code", "energy_above_hull_meV_per_atom": 0, "magnetic_order_without_4f_moments": "none"}, "notes_on_the_results": {"notes": ["Every transition is moved up by 0.64 eV, which makes the least direct gap 3.61 eV, as in HSE06. The band gap in HSE06 is 3.12 eV, and without phonons nothing is absorbed between the two.", "The transition across r²SCAN+rVV10's least direct gap, at the zone-boundary point k = (0, 0.5, 1), is allowed: its Kane energy 2|p|²/m is 1.79 eV, as a mean over polarisations (2.7 across c and 0.00 along c). Another strong transition lies only 0.05 eV higher, and isn't counted.", "The polarisations' onsets lie close together: their spread, from where one reaches 1 per μm to where all do, is 0.03 eV.", "Up to 11 eV, the mean ε₂, smoothed, has peaks of 6.4 at 4.4 eV and 8.9 at 7.2 eV.", "Sunlight (AM1.5G) offers 1.3 mA/cm² above the band gap of 3.12 eV, of which a film 500 nm thick on a mirror, with no reflection at its front, absorbs 0.3 by direct transitions. With only the radiative loss of a perfect absorber with that gap, a film's efficiency would be 0.7%. With so indirect a gap a real film also absorbs with a phonon's help, as silicon does, and could be far more efficient.", "The remaining notes are on the crystal's structure and ground state.", "Learned potentials relaxed some other structures of this formula and put them higher, and DFT didn't calculate them, so one may still be lower."], "on_the_method": {"known_error": "We have no test with 4f electrons held in the core, and in our tests on 54 other crystals with direct gaps over 1.2 eV, it missed the refractive index measured below the gap by 3% on average."}}, "run_times": {"this_property": ["Our DFT code, HSE06 single point with band energies (4 atoms, 108 k-points, bands at 2 k-points): 18 s on 16 vCPUs (Intel Xeon).", "Our DFT code, r²SCAN+rVV10 single point with independent-particle optics, 2 runs (4 atoms, 196 k-points): 9 s (1 k-point for the optics, 15 empty bands) and 34 s (26 empty bands) on 4 vCPUs (AMD EPYC).", "Together these used 7.7 vCPU-minutes."]}}